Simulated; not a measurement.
{"series": "Core levels of the products of the adsorption of CFx on Ru(0001), with a full layer of H in fcc hollows", "what_changes": "the number of F", "about": "These values are gathered from the members' own records, and the series may have further members that aren't given here. A pair of members is compared in the methods that have both. The methods disagree on it if two put it in opposite orders, each by more than any stated margin, and it's otherwise too close to tell if one is within that margin. Signs are counted likewise. A percentage is null where the mean size is within the margin. Agreement between methods doesn't show that they're right.", "quantities": [{"quantity": "C 1s binding energy from the Fermi level, in eV", "methods_and_checks": ["Plane-wave PAW DFT in VASP 6.6.1, as the difference of total energies with and without a core hole, corrected on a surface for the hole's periodic images. Each functional takes the same structure, which r²SCAN+rVV10 in our DFT code relaxed, mostly from a learned potential's proposal. Each element's binding energies are tied to one measured line, so the functionals' agreement on their size shows little, and it's their changes between members that test them. The runs have a frozen core, and on our test molecules r²SCAN's 2p shifts of Al, Si, P and S were on average 6 to 7% larger than all-electron PySCF's, by up to 0.6 eV, and some metals' were off by as large a share or more. A small shift whose initial- and final-state parts nearly cancel can be off by a larger one. A member with unlike atoms of an element gives the sort that its note names. Unless the quantity names an element, that atom can be of another element from one member to the next, as the one that binds comes first. Outside metals each face has its own zero, its vacuum level, so a change of binding energy between faces includes that of their potentials, and spectra wouldn't show it as it stands. Members can differ in their site and coverage, and their own records have the known errors."], "members": [{"member": "CF", "note": "1s of C in CHF, bonded to H and F, and to 2 Ru of the surface; its sort is unchecked against measurements", "r²SCAN": 284.7, "RPBE": 284.77, "PBEsol": 284.93}, {"member": "CF2", "note": "1s of C in CHF2, bonded to H and 2 F, and to Ru of the surface; its sort is unchecked against measurements", "r²SCAN": 287.11, "RPBE": 287.07, "PBEsol": 287.18}, {"member": "CF3", "note": "1s of C in CHF3 (which has no bond to the surface), bonded to H and 3 F; its sort is unchecked against measurements", "r²SCAN": 292.0, "RPBE": 291.71, "PBEsol": 291.63}], "agreement": {"margin": 0.1, "all methods": {"on_each_member's_sign": {"agree": 3, "disagree": 0}, "on_each_pair's_order": {"agree": 3, "disagree": 0}}, "RPBE against r²SCAN": {"on_each_member's_sign": {"agree": 3, "disagree": 0}, "on_each_pair's_order": {"agree": 3, "disagree": 0}, "mean_difference": -0.0867, "mean_absolute_difference_as_percent_of_the_mean_size": 0.0, "mean_absolute_difference_in_changes_between_members_as_percent_of_their_mean_size": 4.9}, "PBEsol against r²SCAN": {"on_each_member's_sign": {"agree": 3, "disagree": 0}, "on_each_pair's_order": {"agree": 3, "disagree": 0}, "mean_difference": -0.0233, "mean_absolute_difference_as_percent_of_the_mean_size": 0.1, "mean_absolute_difference_in_changes_between_members_as_percent_of_their_mean_size": 8.2}}}, {"quantity": "F 1s binding energy from the Fermi level, in eV", "methods_and_checks": ["Plane-wave PAW DFT in VASP 6.6.1, as the difference of total energies with and without a core hole, corrected on a surface for the hole's periodic images. Each functional takes the same structure, which r²SCAN+rVV10 in our DFT code relaxed, mostly from a learned potential's proposal. Each element's binding energies are tied to one measured line, so the functionals' agreement on their size shows little, and it's their changes between members that test them. The runs have a frozen core, and on our test molecules r²SCAN's 2p shifts of Al, Si, P and S were on average 6 to 7% larger than all-electron PySCF's, by up to 0.6 eV, and some metals' were off by as large a share or more. A small shift whose initial- and final-state parts nearly cancel can be off by a larger one. A member with unlike atoms of an element gives the sort that its note names. Unless the quantity names an element, that atom can be of another element from one member to the next, as the one that binds comes first. Outside metals each face has its own zero, its vacuum level, so a change of binding energy between faces includes that of their potentials, and spectra wouldn't show it as it stands. Members can differ in their site and coverage, and their own records have the known errors."], "members": [{"member": "CF", "note": "1s of F in CHF, bonded to C; its sort is unchecked against measurements", "r²SCAN": 684.97, "RPBE": 684.98, "PBEsol": 685.07}, {"member": "CF2", "note": "1s of F in CHF2, bonded to C; its sort is unchecked against measurements", "r²SCAN": 685.62, "RPBE": 685.64, "PBEsol": 685.69}, {"member": "CF3", "note": "1s of F in CHF3 (which has no bond to the surface), bonded to C; its sort is unchecked against measurements", "r²SCAN": 687.65, "RPBE": 687.59, "PBEsol": 687.52}], "agreement": {"margin": 0.1, "all methods": {"on_each_member's_sign": {"agree": 3, "disagree": 0}, "on_each_pair's_order": {"agree": 3, "disagree": 0}}, "RPBE against r²SCAN": {"on_each_member's_sign": {"agree": 3, "disagree": 0}, "on_each_pair's_order": {"agree": 3, "disagree": 0}, "mean_difference": -0.01, "mean_absolute_difference_as_percent_of_the_mean_size": 0.0, "mean_absolute_difference_in_changes_between_members_as_percent_of_their_mean_size": 3.0}, "PBEsol against r²SCAN": {"on_each_member's_sign": {"agree": 3, "disagree": 0}, "on_each_pair's_order": {"agree": 3, "disagree": 0}, "mean_difference": 0.0133, "mean_absolute_difference_as_percent_of_the_mean_size": 0.0, "mean_absolute_difference_in_changes_between_members_as_percent_of_their_mean_size": 8.6}}}, {"quantity": "shift from the substrate's own line, of a surface atom that the species has changed, in eV", "methods_and_checks": ["Plane-wave PAW DFT in VASP 6.6.1, as the difference of total energies with and without a core hole, corrected on a surface for the hole's periodic images. Each functional takes the same structure, which r²SCAN+rVV10 in our DFT code relaxed, mostly from a learned potential's proposal. Each element's binding energies are tied to one measured line, so the functionals' agreement on their size shows little, and it's their changes between members that test them. The runs have a frozen core, and on our test molecules r²SCAN's 2p shifts of Al, Si, P and S were on average 6 to 7% larger than all-electron PySCF's, by up to 0.6 eV, and some metals' were off by as large a share or more. A small shift whose initial- and final-state parts nearly cancel can be off by a larger one. A member with unlike atoms of an element gives the sort that its note names. Unless the quantity names an element, that atom can be of another element from one member to the next, as the one that binds comes first. Outside metals each face has its own zero, its vacuum level, so a change of binding energy between faces includes that of their potentials, and spectra wouldn't show it as it stands. Members can differ in their site and coverage, and their own records have the known errors."], "members": [{"member": "CF", "note": "3d5/2 of surface Ru bonded to 2 H and 9 Ru, and to C of the species; its sort is unchecked against measurements", "r²SCAN": -0.12, "RPBE": -0.11, "PBEsol": -0.14}, {"member": "CF2", "note": "3d5/2 of surface Ru bonded to 2 H and 9 Ru, and to C of the species; its sort is unchecked against measurements", "r²SCAN": -0.11, "RPBE": -0.11, "PBEsol": -0.14}, {"member": "CF3", "note": "3d5/2 of surface Ru bonded to 2 H and 9 Ru; its sort is unchecked against measurements", "r²SCAN": -0.24, "RPBE": -0.24, "PBEsol": -0.25}], "agreement": {"margin": 0.1, "all methods": {"on_each_member's_sign": {"agree": 3, "disagree": 0}, "on_each_pair's_order": {"agree": 2, "disagree": 0, "too_close_to_tell": 1}}, "RPBE against r²SCAN": {"on_each_member's_sign": {"agree": 3, "disagree": 0}, "on_each_pair's_order": {"agree": 2, "disagree": 0, "too_close_to_tell": 1}, "mean_difference": 0.00333, "mean_absolute_difference_as_percent_of_the_mean_size": 2.1, "mean_absolute_difference_in_changes_between_members_as_percent_of_their_mean_size": null}, "PBEsol against r²SCAN": {"on_each_member's_sign": {"agree": 3, "disagree": 0}, "on_each_pair's_order": {"agree": 2, "disagree": 0, "too_close_to_tell": 1}, "mean_difference": -0.02, "mean_absolute_difference_as_percent_of_the_mean_size": 12.8, "mean_absolute_difference_in_changes_between_members_as_percent_of_their_mean_size": null}}}]}